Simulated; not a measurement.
{"formula": "RbInSe2", "space_group": "C2/c", "property": "orbital make-up of the electronic states", "method": {"name": "r²SCAN+rVV10, with Löwdin's projections of the states", "program": "our DFT code", "known_error": "In our tests on 61 crystals, our DFT code and VASP agreed within 0.05 eV on a centre and 1 point on a share nine times in ten, but another choice of orbitals often changes a share by 10 to 60% of itself, and typically moves a centre by 0.1 eV, or by 0.3 for an early metal's d and 0.7 for a metal's p."}, "notes": ["Our DFT code projects the states on free atoms' orbitals, made orthogonal by Löwdin's method, and our own script averages over energy, so counts and shares are approximate.", "A shell's centre is the mean energy of the middle 80% of its filled states, over all its element's atoms, and its marks are the means around their 10% and 90% points. Its count includes its share of the bonds, so a formally empty shell has one too.", "Energies are from the valence-band top, and states are counted down to −17 eV. A shell may have gaps between its marks, so its centre is a mean and needn't be a level. Weight in a distant band can pull a mark far out, and the centre too.", "The shares of the highest filled and the lowest empty state are means over any states that are degenerate with them. Those within 0.3 eV can differ, since a flatter band nearby can outweigh that state.", "These states are calculated without spin–orbit coupling, which would split In 5p, Rb 4p and Se 4p.", "The remaining notes are on the crystal's structure and ground state.", "The gap in r²SCAN+rVV10 is typically 20 to 30% too narrow, by our tests."], "caution": "Some of these results are doubtful; see the notes after them.", "structure": {"cell": {"a": 11.515, "b": 11.514, "c": 16.234, "beta": 100.15}, "sites": [["Rb", "8f", 0.0343, 0.1865, 0.3899], ["Rb", "8f", 0.2167, 0.437, 0.1152], ["In", "8f", 0.1018, 0.1884, 0.6598], ["In", "8f", 0.1469, 0.4372, 0.8396], ["Se", "4e", 0, 0.4234, 0.25], ["Se", "4e", 0, 0.9506, 0.25], ["Se", "8f", 0.0479, 0.313, 0.94], ["Se", "8f", 0.2025, 0.0619, 0.5605], ["Se", "8f", 0.2365, 0.1872, 0.2505]], "relaxed_in": "r²SCAN+rVV10", "starting_structure": "a measured one from the Crystallography Open Database"}, "values": {"filled_shells": {"Rb 4p": {"electrons_per_atom": 6.0, "centre_eV": -10.27, "lower_mark_eV": -10.5, "upper_mark_eV": -10.2}, "In 5s": {"electrons_per_atom": 1.0, "centre_eV": -5.48, "lower_mark_eV": -12.1, "upper_mark_eV": -3.8}, "In 5p": {"electrons_per_atom": 1.6, "centre_eV": null, "lower_mark_eV": null, "upper_mark_eV": -1.2}, "Se 4p": {"electrons_per_atom": 4.8, "centre_eV": -1.34, "lower_mark_eV": -3.8, "upper_mark_eV": -0.3}}, "shares_within_0.3_eV_of_the_valence_band_top_percent": {"Se 4p": 97, "In 5p": 1, "the rest": 2}, "shares_within_0.3_eV_of_the_conduction_band_bottom_percent": {"In 5s": 27, "Se 4p": 26, "In 5p": 1, "the rest": 46}, "shares_of_the_highest_filled_state_percent": {"Se 4p": 98, "the rest": 2}, "shares_of_the_lowest_empty_state_percent": {"In 5s": 26, "Se 4p": 21, "In 5p": 1, "the rest": 52}}, "ground_state": {"method": "r²SCAN+rVV10", "program": "our DFT code", "energy_above_hull_meV_per_atom": 0, "magnetic_order": "none"}, "notes_on_the_results": {"notes": ["Part of In 5p lies far down, among the s bands, which pull its lower mark down to −11.7 eV, and can pull its centre too, which comes out at −4.52 eV, so neither is given as a value.", "The highest energy at which Rb 4p holds most of the states is −10.06 eV, and the next band begins 4.95 eV above that.", "The rest of the states lies in shells that aren't named, such as most elements' outer s, or in no orbital, as between the atoms. At the conduction-band bottom it is so large that the named shells are a poor description. Most metals' empty p shells aren't projected on, so their neighbours' counts and shares take in part of that weight."]}, "run_times": {"this_property": ["Our DFT code, r²SCAN+rVV10 single point with density of states (32 atoms, 3×3×3 k-mesh, 196-point k-mesh for the density of states): 3.4 min on 16 vCPUs (AMD EPYC)."]}}